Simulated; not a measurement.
{"formula": "Ce3Rh3Si2", "space_group": "Pnma", "property": "orbital make-up of the electronic states", "method": {"name": "r²SCAN, with Löwdin's projections of the states", "program": "our DFT code", "known_error": "In our tests on 61 crystals, our DFT code and VASP agreed within 0.05 eV on a centre and 1 point on a share nine times in ten, but another choice of orbitals often changes a share by 10 to 60% of itself, and typically moves a centre by 0.1 eV, or by 0.3 for an early metal's d and 0.7 for a metal's p."}, "notes": ["Our DFT code projects the states on free atoms' orbitals, made orthogonal by Löwdin's method, and our own script averages over energy, so counts and shares are approximate.", "A shell's centre is the mean energy of the middle 80% of its filled states, over all its element's atoms, and its marks are the means around their 10% and 90% points. Its count includes its share of the bonds, so a formally empty shell has one too.", "Energies are from the Fermi level, and states are counted down to −12 eV, or −17 for Ce 5d and Si 3p. A shell may have gaps between its marks, so its centre is a mean and needn't be a level. Weight in a distant band can pull a mark far out, and the centre too.", "Densities of states are of both spins, and are converged to about 5%, except beside narrow peaks and in dips. Those at the Fermi level are averaged over about 0.1 eV, so beside a steep edge they take in its tail.", "The rest of the states lies in shells that aren't named, such as most elements' outer s, or in no orbital, as between the atoms. Most metals' empty p shells aren't projected on, so their neighbours' counts and shares take in part of that weight.", "The d shell of Ce is wide enough to take in part of the neighbours' states, so its weight in the filled states and at the Fermi level can be too high.", "These states are calculated without spin–orbit coupling, which would split Ce 4f.", "The remaining notes are on the crystal's structure and ground state.", "r²SCAN leaves the 4f electron of trivalent Ce at the Fermi level, which can make an insulator a metal. A partly filled 4f shell has several states in r²SCAN, and a calculation can end in one that is up to 0.1 eV per atom above the lowest.", "r²SCAN can give a metal moments that are too large, or that the real one lacks, and can choose the wrong order."], "caution": "The crystal's structure or ground state is in some doubt; see the notes after the results.", "structure": {"cell": {"a": 7.737, "b": 14.867, "c": 5.724}, "sites": [["Ce", "4c", 0.1609, 0.25, 0.1161], ["Ce", "8d", 0.0276, 0.1078, 0.6468], ["Rh", "4c", 0.3157, 0.25, 0.5602], ["Rh", "8d", 0.1595, 0.037, 0.0984], ["Si", "8d", 0.1283, 0.5974, 0.857]], "relaxed_in": "r²SCAN", "starting_structure": "a calculated one from the Materials Project"}, "values": {"filled_shells": {"Ce 5d": {"electrons_per_atom": 2.2, "centre_eV": -2.38, "lower_mark_eV": -5.7, "upper_mark_eV": -0.4}, "Ce 4f": {"electrons_per_atom": 1.1, "centre_eV": -0.47, "lower_mark_eV": -2.4, "upper_mark_eV": -0.1}, "Rh 4d": {"electrons_per_atom": 8.3, "centre_eV": -2.79, "lower_mark_eV": -4.3, "upper_mark_eV": -1.5}, "Si 3p": {"electrons_per_atom": 2.7, "centre_eV": -3.1, "lower_mark_eV": -4.8, "upper_mark_eV": -0.6}}, "states_at_the_fermi_level_per_eV_per_atom": 1.07, "mean_states_per_eV_per_atom_in_ranges_from_the_fermi_level": {"−1.5 to 0 eV": 0.79, "−0.3 to 0 eV": 1.36, "0 to 0.3 eV": 0.79, "0 to 1.5 eV": 2.6}, "shares_at_the_fermi_level_percent": {"Ce 4f": 55, "Ce 5d": 21, "Rh 4d": 11, "Si 3p": 7, "the rest": 6}, "states_at_the_fermi_level_per_eV_per_atom_of_its_element": {"Ce 5d": 0.6, "Ce 4f": 1.58, "Rh 4d": 0.3, "Si 3p": 0.29}}, "ground_state": {"method": "r²SCAN", "program": "our DFT code", "energy_above_hull_meV_per_atom": 10, "magnetic_order": "ferromagnetic", "kind_of_order_is_decided_in_this_method": false}, "notes_on_the_results": {"notes": ["Within 1.5 eV of the Fermi level the density of states, per eV and atom and averaged over about 0.1 eV, is highest (6.18) at +1.45 eV. Within 1.5 eV of the Fermi level it is lowest (0.43) at −1.40 eV.", "The remaining notes are on the crystal's structure and ground state.", "The magnetic order is undecided, since the lowest states are too close to rank with confidence.", "A distortion to a lower symmetry shifts atoms by up to 0.02 Å, which is averaged out in the structure that is given."]}, "run_times": {"this_property": ["Our DFT code, r²SCAN single point with density of states, with its SCF unconverged (32 atoms, 90 k-points, 540-point k-mesh for the density of states, spin-polarised): 19 min on 16 vCPUs (AMD EPYC).", "Our DFT code, r²SCAN single point with density of states (32 atoms, 90 k-points, 540-point k-mesh for the density of states, spin-polarised): 2.2 h on 32 vCPUs (Intel Xeon).", "Together these used 76 vCPU-hours."]}}